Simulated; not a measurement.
{"formula": "K2AcPuO6", "space_group": "P2_1/c", "property": "electric field gradients and quadrupole couplings", "method": {"name": "r²SCAN+U (U = 1 eV on Pu)", "program": "dft", "known_error": "In our tests on 74 crystals, none a known magnet or with a U, 83 quadrupole couplings lay typically 10% from the measured ones, but small ones can be far off, and in four salts with nearly degenerate d orbitals Fe's Mössbauer splittings were mostly 1.6 to 3 times too large."}, "notes": ["The gradients are for atoms at rest. Vzz is the tensor's principal value of largest size. A coupling is the size of eQVzz/h, for the isotope's tabulated quadrupole moment Q (Stone, IAEA, INDC(NDS)-0833, 2021). A site's number counts its element's sites in the structure's order.", "Spin–orbit coupling is left out, which can move the gradients at and beside Pu. In our tests it moved some heavy elements' by next to nothing, and Bi's in Bi₂Se₃ by over half.", "We haven't compared a gradient at Ac with measurement, so the known error doesn't cover it.", "The gradients are those of the magnetic state, whose order, uneven filling of the orbitals or slight distortion can give a site a gradient or an asymmetry that the structure's symmetry forbids. Where it makes a site's atoms differ, the largest is given. An NQR line leaves out the hyperfine field of that order, which would split it.", "The remaining notes are on the crystal's structure and ground state.", "With spin–orbit coupling a gap in r²SCAN+U is usually too narrow, so it needn't be nearer the real one than the gap without.", "r²SCAN+U can choose the wrong magnetic order, or give one to a crystal that really has none."], "caution": "Some of these results are doubtful; see the notes after them.", "structure": {"cell": {"a": 6.232, "b": 6.235, "c": 10.784, "beta": 125.13}, "sites": [["K", "4e", 0.2536, 0.0186, 0.7505], ["Ac", "2a", 0, 0, 0], ["Pu", "2d", 0.5, 0, 0.5], ["O", "4e", 0.2185, 0.0113, 0.2764], ["O", "4e", 0.2757, 0.6945, 0.029], ["O", "4e", 0.3392, 0.2447, 0.0308]], "relaxed_in": "r²SCAN+U (U = 1 eV on Pu)", "starting_structure": "a calculated one from the Alexandria database"}, "values": {"sites": {"K": {"Vzz_1e21_V_per_m2": -1.03, "asymmetry": 0.9, "Vzz_axis": "at 41° to its shortest bond (to O)", "isotope": "39K", "quadrupole_coupling_size_MHz": 1.51, "highest_NQR_line_MHz": 0.849}, "Ac": {"Vzz_1e21_V_per_m2": 2.99, "asymmetry": 0.56}, "Pu": {"Vzz_1e21_V_per_m2": null}, "O1": {"Vzz_1e21_V_per_m2": 4.83, "asymmetry": 0.09, "isotope": "17O", "quadrupole_coupling_size_MHz": 2.99, "highest_NQR_line_MHz": 0.896}, "O2": {"Vzz_1e21_V_per_m2": 4.82, "asymmetry": 0.09, "isotope": "17O", "quadrupole_coupling_size_MHz": 2.98, "highest_NQR_line_MHz": 0.894}, "O3": {"Vzz_1e21_V_per_m2": 4.85, "asymmetry": 0.09, "isotope": "17O", "quadrupole_coupling_size_MHz": 3.0, "highest_NQR_line_MHz": 0.9}}}, "ground_state": {"method": "r²SCAN+U", "program": "dft", "energy_above_hull_meV_per_atom": 15, "magnetic_order": "antiferromagnetic"}, "notes_on_the_results": {"notes": ["In 10²¹ V/m², Vzz comes out as +1.96 (asymmetry 0.79) at Pu. That isn't given as a value, since the f shell may be partly filled, and this calculation can't be relied on for which of its orbitals are filled.", "Where the asymmetry is near 1, Vzz's sign and axis say little.", "The remaining notes are on the crystal's structure and ground state.", "The ground state's moments on plutonium are the spins alone, without the orbital moments that spin–orbit coupling brings. The real moments on plutonium, and their order, may be quite different, or they may vanish.", "The electrons with a U may settle in several states, and this is the lowest that a search found in this cell.", "The ground state's band edges weren't searched for again with spin–orbit coupling, so its gap with that may be too wide."]}, "run_times": {"this_property": ["r²SCAN+U single point with electric field gradients (40 atoms, 54 k-points, spin-polarised): 33 s on 16 vCPUs (AMD EPYC)."]}}